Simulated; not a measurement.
{"formula": "C7H7NO4Se", "space_group": "P2_12_12_1", "property": "electric field gradients and quadrupole couplings", "method": {"name": "r²SCAN+rVV10", "program": "dft", "known_error": "In our tests on 74 crystals, 83 quadrupole couplings of various elements lay typically 10% from the measured ones, and within 25% four times in five, though small ones can be far off."}, "notes": ["The gradients are for atoms at rest. Vzz is the tensor's principal value of largest size. A coupling is the size of eQVzz/h, for the isotope's tabulated quadrupole moment Q (Stone, IAEA, INDC(NDS)-0833, 2021). A site's number counts its element's sites in the structure's order.", "Our tests had no ²H, and no ¹⁴N in a molecule. Where water or a CH₃, NH₃ or NH₄ group turns, a measured coupling is an average, and can be far smaller.", "The remaining notes are on the crystal's structure and ground state.", "In a crystal of molecules, the gap in r²SCAN+rVV10 was typically 35 to 45% narrower than by G₀W₀ in our tests."], "caution": "Some of these results are doubtful; see the notes after them.", "values": {"sites": {"C1": {"Vzz_1e21_V_per_m2": -3.48, "asymmetry": 0.48}, "C2": {"Vzz_1e21_V_per_m2": -1.96, "asymmetry": 0.7}, "C3": {"Vzz_1e21_V_per_m2": 3.3, "asymmetry": 0.19}, "C4": {"Vzz_1e21_V_per_m2": -0.92, "asymmetry": 0.99}, "C5": {"Vzz_1e21_V_per_m2": 3.51, "asymmetry": 0.38}, "C6": {"Vzz_1e21_V_per_m2": 2.22, "asymmetry": 0.26}, "C7": {"Vzz_1e21_V_per_m2": 3.4, "asymmetry": 0.15}, "H1": {"Vzz_1e21_V_per_m2": 3.41, "asymmetry": 0.19, "isotope": "2H", "quadrupole_coupling_size_MHz": 0.236, "highest_NQR_line_MHz": 0.188}, "H2": {"Vzz_1e21_V_per_m2": 2.51, "asymmetry": 0.2, "isotope": "2H", "quadrupole_coupling_size_MHz": 0.173, "highest_NQR_line_MHz": 0.138}, "H3": {"Vzz_1e21_V_per_m2": 3.16, "asymmetry": 0.16, "isotope": "2H", "quadrupole_coupling_size_MHz": 0.218, "highest_NQR_line_MHz": 0.173}, "H4": {"Vzz_1e21_V_per_m2": 2.82, "asymmetry": 0.06, "isotope": "2H", "quadrupole_coupling_size_MHz": 0.195, "highest_NQR_line_MHz": 0.149}, "H5": {"Vzz_1e21_V_per_m2": 2.77, "asymmetry": 0.06, "isotope": "2H", "quadrupole_coupling_size_MHz": 0.191, "highest_NQR_line_MHz": 0.146}, "H6": {"Vzz_1e21_V_per_m2": 2.56, "asymmetry": 0.18, "isotope": "2H", "quadrupole_coupling_size_MHz": 0.177, "highest_NQR_line_MHz": 0.141}, "H7": {"Vzz_1e21_V_per_m2": 2.72, "asymmetry": 0.08, "isotope": "2H", "quadrupole_coupling_size_MHz": 0.188, "highest_NQR_line_MHz": 0.145}, "O1": {"Vzz_1e21_V_per_m2": 13.4, "asymmetry": 0.46, "isotope": "17O", "quadrupole_coupling_size_MHz": 8.27, "highest_NQR_line_MHz": 2.39}, "O2": {"Vzz_1e21_V_per_m2": 13.5, "asymmetry": 0.89, "isotope": "17O", "quadrupole_coupling_size_MHz": 8.38, "highest_NQR_line_MHz": 2.26}, "O3": {"Vzz_1e21_V_per_m2": -12.5, "asymmetry": 0.75, "isotope": "17O", "quadrupole_coupling_size_MHz": 7.73, "highest_NQR_line_MHz": 2.13}, "O4": {"Vzz_1e21_V_per_m2": 15.7, "asymmetry": 0.39, "isotope": "17O", "quadrupole_coupling_size_MHz": 9.71, "highest_NQR_line_MHz": 2.83}, "N": {"Vzz_1e21_V_per_m2": -6.23, "asymmetry": 0.32, "Vzz_axis": "at 89° to the line to its nearest atom, an H", "isotope": "14N", "quadrupole_coupling_size_MHz": 3.08, "highest_NQR_line_MHz": 2.55}, "Se": {"Vzz_1e21_V_per_m2": -39.1, "asymmetry": 0.53}}}, "structure": {"cell": {"a": 4.841, "b": 9.572, "c": 17.025}, "sites": [["C", "4a", 0.0564, 0.1527, 0.3541], ["C", "4a", 0.0858, 0.4296, 0.4004], ["C", "4a", 0.1107, 0.891, 0.1541], ["C", "4a", 0.1285, 0.752, 0.1786], ["C", "4a", 0.1709, 0.2947, 0.7382], ["C", "4a", 0.2533, 0.1945, 0.4096], ["C", "4a", 0.2295, 0.6671, 0.932], ["H", "4a", 0.0131, 0.0998, 0.7635], ["H", "4a", 0.1006, 0.5125, 0.2067], ["H", "4a", 0.1258, 0.7414, 0.6848], ["H", "4a", 0.0748, 0.6346, 0.9742], ["H", "4a", 0.1081, 0.8841, 0.9331], ["H", "4a", 0.2077, 0.6762, 0.5541], ["H", "4a", 0.2513, 0.9698, 0.1767], ["O", "4a", 0.0527, 0.0187, 0.3329], ["O", "4a", 0.1212, 0.5924, 0.5283], ["O", "4a", 0.161, 0.4223, 0.7571], ["O", "4a", 0.1937, 0.1802, 0.0953], ["N", "4a", 0.005, 0.2039, 0.7733], ["Se", "4a", 0.1251, 0.6241, 0.4257]], "relaxed_in": "r²SCAN+rVV10", "starting_structure": "a measured one from the Crystallography Open Database"}, "ground_state": {"method": "r²SCAN+rVV10", "program": "dft", "energy_above_hull_meV_per_atom": 258, "magnetic_order": "none"}, "notes_on_the_results": {"notes": ["By Löwdin's projections, N's p orbital along the axis of Vzz holds 1.61 electrons, and the two across it 1.30 each on average. These counts move charge from anions to cations, so they compare only between sites with like neighbours, and to about 0.03 electron. In our tests such counts followed large changes of a gradient, but not always those of about 10%.", "Where the asymmetry is near 1, Vzz's sign and axis say little."]}, "run_times": {"this_property": ["r²SCAN+rVV10 single point with electric field gradients (80 atoms, 60 k-points): 34 s on 16 vCPUs (Intel Xeon).", "r²SCAN+rVV10 single point (80 atoms, 60 k-points): 76 s on 16 vCPUs (Intel Xeon).", "Together these used 29 vCPU-minutes."]}}